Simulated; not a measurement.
{"material": "In(101) on MoN(10−11) (δ-MoN structure)", "family": "metal films on conducting carbides and nitrides", "design": {"metal": "In(101)", "substrate": "MoN(10-11)"}, "interface": "In(101) on MoN(10−11) (δ-MoN structure)", "metal_structure": "body-centred tetragonal", "model": "A clean film on a clean face, at 0 K. It is strained to a common cell with at least six of its atoms to a layer, and never to a smaller one or a multiple of that, even where the two lattices match, so it usually meets the face at many different sites. The work of adhesion is the work to part them, or twice the metal's surface energy if that is less. The contact angle follows from it by the Young–Dupré equation.", "method": "r²SCAN+rVV10 with PAW at 450 eV, in the DFT code. The learned potential PET-MAD searched for the face's reconstruction and the film's placing, and DFT relaxed the lowest that it found, with the ceramic's lower half held and the film's outer layers rigid. There is no dipole correction. Each material's crystal and surface energy, and an insulator's band edges, were calculated once beforehand, and aren't among this design's timed runs.", "check_against_measurements": {"summary": "The work of adhesion was compared with published wetting, mostly read at second hand (Samsonov 1980, Xiao 1996, Nicholas 1998, Frage 2002, and others). Nearly all is of liquid drops, whose works were divided by 0.78, the median ratio of the liquids' measured tensions to the calculated surface energies. Only six pairs on these crystals were scored, too few for a verdict. Changes between Ag, Cu, Co and Ni on TiN were 0.89 J/m² off, against 1.68 for predicting none. The one change of substrate was 2.7 J/m² off, against a single doubtful angle for Co on ZrN, so the least change is supported only for a change of metal. On TiN and TiC, Ag, Cu, Co and Sn came out 0.5 to 1.2 J/m² too high. Pairs that reacted in the laboratory or were disputed were left out, though some are allowed here, such as Co on TiC. The angle was not scored, and the height is unchecked. Those six are all on the rock salt structure. Two that were found later, Cu on Mo₂C and Ag on Ti₂SnC, were missed by 0.1 and 0.2 J/m². The second was calculated to wet fully, so its value is just twice silver's surface energy. The other structures are unchecked, as are films of Sb, Bi and compounds.", "properties": {"work of adhesion": {"bar": "missed, with an error in a change of 1.30 J/m² where at most 0.45 was allowed, on 4 independent changes where 8 were needed", "least_change_taken_as_resolved": "1.5 J/m²"}}}, "known_limit": "The work to part is the strained film's, while the metal's surface energy is the unstrained one. The contact angle, the cap on the work of adhesion and any interface energy therefore mix the two, and may be biased where the strain changes the film's area by over 5%, as it does in this cell. The size of that bias wasn't calculated.", "work_of_adhesion_J_per_m2": 1.03, "work_to_part_J_per_m2": 2.13, "work_to_part_before_sides_relax_J_per_m2": 2.25, "work_to_part_by_PET_MAD_J_per_m2": 1.62, "given_back_as_sides_relax_J_per_m2": {"film": 0.04, "ceramic": 0.07}, "contact_angle_degrees": 0, "metal_surface_energy_J_per_m2": 0.52, "ceramic_surface_energy_mean_of_both_faces_J_per_m2": 2.66, "first_layer_above_highest_ceramic_atom_angstrom": 2.15, "first_layer_to_nearest_ceramic_atom": {"In–N": {"least_angstrom": 2.27, "mean_angstrom": 2.84, "film_atoms": 10, "film_atoms_near_the_least": 3, "near_means_within_angstrom": 0.35}, "In–Mo": {"least_angstrom": 2.86, "mean_angstrom": 3.0, "film_atoms": 10, "film_atoms_near_the_least": 9, "near_means_within_angstrom": 0.35}}, "in_the_top_angstrom_of_a_cell_of_the_bare_face": "4 N and 4 Mo", "area_angstrom2": 85.9, "film_principal_strains": [-0.0308, -0.0673], "angle_as_laid_between_film_shortest_in_plane_bond_and_face_shortest_repeat_degrees": 48.3, "k_mesh": [4, 3, 1], "crystals": ["MoN is indexed in P63mc, with a = 5.723 Å, c = 5.630 Å, as DFT relaxed it. It started from the Crystallography Open Database's entry 1532798, which PET-MAD relaxed first."], "structure_relaxed_by_PET_MAD": {"cell_angstrom": [[-5.988, -5.347, 0.0], [10.068, -5.347, 0.0], [0.0, 0.0, 31.878]], "elements": ["N", "N", "N", "N", "Mo", "Mo", "Mo", "Mo", "Mo", "Mo", "Mo", "Mo", "N", "N", "N", "N", "N", "N", "N", "N", "Mo", "Mo", "Mo", "Mo", "Mo", "Mo", "Mo", "Mo", "N", "N", "N", "N", "N", "N", "N", "N", "Mo", "Mo", "Mo", "Mo", "Mo", "Mo", "Mo", "Mo", "N", "N", "N", "N", "N", "N", "N", "N", "Mo", "Mo", "Mo", "Mo", "Mo", "Mo", "Mo", "Mo", "N", "N", "N", "N", "N", "N", "N", "N", "Mo", "Mo", "Mo", "Mo", "Mo", "Mo", "Mo", "Mo", "N", "N", "N", "N", "N", "N", "N", "N", "Mo", "Mo", "Mo", "Mo", "Mo", "Mo", "Mo", "Mo", "N", "N", "N", "N", "In", "In", "In", "In", "In", "In", "In", "In", "In", "In", "In", "In", "In", "In", "In", "In", "In", "In", "In", "In", "In", "In", "In", "In", "In", "In", "In", "In", "In", "In", "In", "In", "In", "In", "In", "In", "In", "In", "In", "In"], "positions_angstrom": [[7.078, -6.489, 5.5], [-0.95, -6.489, 5.5], [-1.985, -3.822, 5.52], [6.043, -3.822, 5.52], [0.099, -3.026, 5.948], [2.14, -8.374, 5.948], [5.237, -5.67, 5.96], [-2.791, -5.67, 5.96], [6.252, -8.326, 5.959], [4.212, -2.978, 5.959], [9.131, -5.705, 5.964], [1.103, -5.705, 5.964], [-4.926, -4.945, 6.04], [3.102, -4.945, 6.04], [4.111, -7.618, 6.036], [2.071, -2.271, 6.036], [0.043, -4.558, 7.403], [8.071, -4.558, 7.403], [-0.96, -1.918, 7.4], [1.08, -7.266, 7.4], [7.036, -6.511, 7.582], [-0.992, -6.511, 7.582], [3.047, -6.474, 7.509], [1.007, -1.127, 7.509], [4.079, -9.185, 7.502], [2.039, -3.837, 7.502], [-2.009, -3.823, 7.6], [6.019, -3.823, 7.6], [6.102, -8.398, 8.037], [4.062, -3.05, 8.037], [5.085, -5.715, 8.037], [-2.943, -5.715, 8.037], [3.303, -7.934, 9.15], [1.263, -2.587, 9.15], [-5.841, -5.287, 9.165], [2.187, -5.287, 9.165], [-3.779, -4.519, 9.644], [4.249, -4.519, 9.644], [-0.744, -1.941, 9.602], [1.296, -7.289, 9.602], [0.192, -4.395, 9.602], [8.22, -4.395, 9.602], [5.31, -7.163, 9.653], [3.27, -1.815, 9.653], [7.332, -6.391, 9.768], [-0.696, -6.391, 9.768], [-1.842, -3.766, 9.885], [6.187, -3.766, 9.885], [4.158, -6.077, 11.145], [-3.872, -6.08, 11.139], [5.203, -8.73, 11.121], [3.164, -3.384, 11.139], [3.153, -8.021, 11.314], [1.112, -2.678, 11.313], [7.179, -7.914, 11.303], [-0.85, -7.914, 11.309], [6.189, -5.359, 11.304], [-1.835, -5.366, 11.304], [4.128, -10.627, 11.29], [2.092, -5.282, 11.296], [0.125, -4.551, 11.787], [8.15, -4.538, 11.782], [-0.86, -1.859, 11.767], [1.18, -7.205, 11.778], [-2.662, -4.084, 12.894], [5.364, -4.077, 12.897], [6.338, -6.762, 12.954], [-1.681, -6.767, 12.959], [8.368, -6.002, 13.437], [0.353, -6.015, 13.466], [5.428, -8.692, 13.323], [3.377, -3.345, 13.35], [4.352, -5.949, 13.344], [-3.668, -5.944, 13.342], [-0.675, -3.315, 13.441], [1.373, -8.641, 13.462], [3.366, -7.902, 13.535], [1.314, -2.556, 13.535], [-5.714, -5.232, 13.521], [2.309, -5.243, 13.561], [-1.774, -2.207, 14.828], [0.274, -7.552, 14.899], [-0.709, -4.865, 14.873], [7.319, -4.858, 14.869], [-2.805, -4.192, 15.049], [5.216, -4.177, 15.039], [1.268, -4.093, 15.053], [3.353, -9.447, 15.038], [0.226, -1.443, 15.026], [2.298, -6.787, 15.076], [6.193, -6.785, 15.059], [-1.85, -6.75, 15.069], [4.302, -6.017, 15.437], [-3.755, -6.012, 15.42], [5.371, -8.668, 15.38], [3.329, -3.317, 15.425], [0.19, -8.136, 17.461], [-1.105, -10.951, 17.722], [2.121, -10.991, 17.197], [5.186, -10.7, 17.459], [3.21, -8.152, 17.63], [0.745, -13.524, 17.826], [4.033, -13.577, 17.497], [7.14, -13.568, 17.651], [8.476, -10.809, 17.75], [-4.434, -10.84, 17.605], [1.585, -5.443, 20.558], [0.165, -8.089, 20.605], [3.401, -8.115, 20.586], [6.619, -8.094, 20.735], [-1.183, -10.791, 20.701], [2.003, -10.764, 20.341], [5.209, -10.772, 20.582], [8.412, -10.757, 20.69], [3.843, -13.447, 20.481], [-3.032, -8.109, 20.686], [1.52, -5.39, 23.679], [0.132, -8.063, 23.679], [3.343, -8.063, 23.679], [6.554, -8.063, 23.679], [-1.257, -10.737, 23.679], [1.955, -10.737, 23.679], [5.166, -10.737, 23.679], [8.377, -10.737, 23.679], [3.778, -13.411, 23.679], [6.989, -13.411, 23.679], [1.828, -7.259, 26.378], [0.44, -9.932, 26.378], [3.651, -9.932, 26.378], [6.862, -9.932, 26.378], [5.039, -7.259, 26.378], [2.262, -12.606, 26.378], [5.474, -12.606, 26.378], [8.685, -12.606, 26.378], [10.074, -9.932, 26.378], [-2.772, -9.932, 26.378]]}, "structure_relaxed_by_DFT": {"cell_angstrom": [[-5.988, -5.347, 0.0], [10.068, -5.347, 0.0], [0.0, 0.0, 31.878]], "elements": ["N", "N", "N", "N", "Mo", "Mo", "Mo", "Mo", "Mo", "Mo", "Mo", "Mo", "N", "N", "N", "N", "N", "N", "N", "N", "Mo", "Mo", "Mo", "Mo", "Mo", "Mo", "Mo", "Mo", "N", "N", "N", "N", "N", "N", "N", "N", "Mo", "Mo", "Mo", "Mo", "Mo", "Mo", "Mo", "Mo", "N", "N", "N", "N", "N", "N", "N", "N", "Mo", "Mo", "Mo", "Mo", "Mo", "Mo", "Mo", "Mo", "N", "N", "N", "N", "N", "N", "N", "N", "Mo", "Mo", "Mo", "Mo", "Mo", "Mo", "Mo", "Mo", "N", "N", "N", "N", "N", "N", "N", "N", "Mo", "Mo", "Mo", "Mo", "Mo", "Mo", "Mo", "Mo", "N", "N", "N", "N", "In", "In", "In", "In", "In", "In", "In", "In", "In", "In", "In", "In", "In", "In", "In", "In", "In", "In", "In", "In", "In", "In", "In", "In", "In", "In", "In", "In", "In", "In", "In", "In", "In", "In", "In", "In", "In", "In", "In", "In"], "positions_angstrom": [[7.078, -6.489, 5.5], [-0.95, -6.489, 5.5], [-1.985, -3.822, 5.52], [6.043, -3.822, 5.52], [0.099, -3.026, 5.948], [2.14, -8.374, 5.948], [5.237, -5.67, 5.96], [-2.791, -5.67, 5.96], [6.252, -8.326, 5.959], [4.212, -2.978, 5.959], [9.131, -5.705, 5.964], [1.103, -5.705, 5.964], [-4.926, -4.945, 6.04], [3.102, -4.945, 6.04], [4.111, -7.618, 6.036], [2.071, -2.271, 6.036], [0.043, -4.558, 7.403], [8.071, -4.558, 7.403], [-0.96, -1.918, 7.4], [1.08, -7.266, 7.4], [7.036, -6.511, 7.582], [-0.992, -6.511, 7.582], [3.047, -6.474, 7.509], [1.007, -1.127, 7.509], [4.079, -9.185, 7.502], [2.039, -3.837, 7.502], [-2.009, -3.823, 7.6], [6.019, -3.823, 7.6], [6.102, -8.398, 8.037], [4.062, -3.05, 8.037], [5.085, -5.715, 8.037], [-2.943, -5.715, 8.037], [3.303, -7.934, 9.15], [1.263, -2.587, 9.15], [-5.841, -5.287, 9.165], [2.187, -5.287, 9.165], [-3.779, -4.519, 9.644], [4.249, -4.519, 9.644], [-0.744, -1.941, 9.602], [1.296, -7.289, 9.602], [0.192, -4.395, 9.602], [8.22, -4.395, 9.602], [5.31, -7.163, 9.653], [3.27, -1.815, 9.653], [7.332, -6.391, 9.768], [-0.696, -6.391, 9.768], [-1.842, -3.766, 9.885], [6.187, -3.766, 9.885], [4.16, -6.084, 11.131], [-3.868, -6.087, 11.124], [5.217, -8.724, 11.121], [3.18, -3.376, 11.138], [3.19, -8.046, 11.321], [1.15, -2.7, 11.32], [7.175, -7.906, 11.31], [-0.854, -7.904, 11.313], [6.19, -5.368, 11.306], [-1.836, -5.374, 11.306], [4.152, -10.61, 11.297], [2.116, -5.265, 11.307], [0.137, -4.548, 11.78], [8.161, -4.54, 11.771], [-0.825, -1.863, 11.757], [1.211, -7.208, 11.776], [-2.664, -4.086, 12.862], [5.368, -4.077, 12.868], [6.34, -6.777, 12.926], [-1.68, -6.765, 12.932], [8.405, -5.99, 13.394], [0.392, -5.994, 13.435], [5.437, -8.721, 13.331], [3.39, -3.359, 13.354], [4.378, -5.929, 13.353], [-3.663, -5.93, 13.341], [-0.634, -3.314, 13.429], [1.422, -8.654, 13.456], [3.4, -7.906, 13.526], [1.347, -2.563, 13.539], [-5.693, -5.233, 13.494], [2.342, -5.236, 13.539], [-1.745, -2.196, 14.799], [0.31, -7.545, 14.847], [-0.706, -4.877, 14.826], [7.321, -4.891, 14.823], [-2.811, -4.161, 15.009], [5.209, -4.134, 15.003], [1.262, -4.107, 15.046], [3.364, -9.448, 15.037], [0.248, -1.454, 15.018], [2.322, -6.789, 15.059], [6.236, -6.84, 15.001], [-1.802, -6.792, 15.01], [4.362, -5.997, 15.418], [-3.689, -6.001, 15.403], [5.383, -8.691, 15.386], [3.352, -3.324, 15.418], [0.148, -8.252, 17.579], [-1.19, -11.029, 17.688], [2.18, -11.024, 17.183], [5.217, -10.702, 17.4], [3.176, -8.194, 17.613], [0.767, -13.535, 17.829], [3.976, -13.614, 17.454], [7.042, -13.594, 17.615], [8.5, -10.887, 17.796], [-4.468, -10.913, 17.57], [1.598, -5.45, 20.537], [0.203, -8.107, 20.636], [3.389, -8.116, 20.601], [6.62, -8.108, 20.749], [-1.15, -10.81, 20.69], [2.022, -10.789, 20.25], [5.191, -10.787, 20.53], [8.406, -10.76, 20.733], [3.87, -13.481, 20.453], [-2.993, -8.134, 20.658], [1.527, -5.372, 23.635], [0.139, -8.046, 23.635], [3.35, -8.046, 23.635], [6.561, -8.046, 23.635], [-1.25, -10.72, 23.635], [1.962, -10.72, 23.635], [5.173, -10.72, 23.635], [8.384, -10.72, 23.635], [3.784, -13.394, 23.635], [6.996, -13.394, 23.635], [1.835, -7.242, 26.334], [0.446, -9.915, 26.334], [3.658, -9.915, 26.334], [6.869, -9.915, 26.334], [5.046, -7.242, 26.334], [2.269, -12.589, 26.334], [5.481, -12.589, 26.334], [8.692, -12.589, 26.334], [10.08, -9.915, 26.334], [-2.765, -9.915, 26.334]]}, "work_of_adhesion_is_capped": "The calculated work to part is larger than the metal's own work of cohesion, so the work of adhesion is the latter. The work to part is the interface's, and a margin of under about 0.1 J/m² doesn't settle which would break first.", "run_times": ["search of a film's placings with PET-MAD (136 atoms): 103 s on 16 vCPUs (Intel Xeon).", "r²SCAN+rVV10 relaxation of a slab, 5 runs (40 to 136 atoms): 66 to 567 s each on 16 vCPUs (AMD EPYC, Intel Xeon)."]}